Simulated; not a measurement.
{"formula": "Pb0.756Mg0.244Se", "space_group": "Fm-3m", "property": "random alloy", "of": {"alloy": "Pb1-xMgxSe", "x": 0.244}, "method": {"name": "r²SCAN+rVV10 on a special quasirandom cell of 90 atoms, at 0 K and without the entropy of mixing; the gap is HSE06's without spin–orbit coupling, self-consistent on one k-point, plus what a dense mesh adds in the end members, and with degenerate band edges averaged", "program": "The DFT code, and icet 4.0 for the arrangement", "known_error": "In our tests on 56 compounds of Tl, Pb or Bi, HSE06 without spin–orbit coupling missed the measured gap by 0.5 eV on average, and was usually too wide."}, "notes": ["That figure is of the gap at L, which is 0.72 eV in PbSe and 5.37 in MgSe.", "The distances are means over each shared site's 6 nearest atoms.", "The formation energy is relative to hcp Mg, fcc Pb and trigonal Se."], "caution": "Some of these results are doubtful; see the notes after them.", "values": {"band_gap_eV": 1.42, "band_gap_with_spin_orbit_eV": 0.97, "gap_type": null, "bowing_at_this_x_eV": null, "end_members_gaps_in_this_structure_eV": {"PbSe": 0.72, "MgSe": 2.67}, "mixing_energy_meV_per_atom": 39.8, "interaction_parameter_eV_per_shared_site": 0.431, "formation_energy_eV_per_atom": -0.826, "density_g_per_cm3": 7.43, "volume_Å3_per_atom": 27.0, "volume_above_vegards_law_percent": 1.4, "mean_nearest_neighbour_distances_Å": {"Pb–Se": 3.06, "Mg–Se": 2.85}}, "structure": {"cell": {"a": 6}, "sites": [[{"Pb": 0.756, "Mg": 0.244}, "4a", 0, 0, 0], ["Se", "4b", 0.5, 0.5, 0.5]], "relaxed_in": "r²SCAN+rVV10", "starting_structure": "one between the relaxed PbSe and MgSe, both begun in the structure of PbSe, which is a measured one from the Crystallography Open Database"}, "ground_state": {"method": "r²SCAN+rVV10", "program": "dft", "energy_above_hull_meV_per_atom": 40}, "notes_on_the_results": {"notes": ["The gap lies 0.2 eV above the line between the end members', and may be too wide by about as much, since so small a cell lacks the larger clusters that would narrow it.", "The valence top has only 30% of its weight at L, unlike an end member's, so the gap counts as neither direct nor indirect. It may be narrower in a larger cell.", "The gap with spin–orbit coupling is HSE06's, less the 0.45 eV that the coupling takes from r²SCAN+rVV10's gap in this cell.", "The bowing has no value, since a band edge is unlike the end members'. Taken as they stand, the gaps would give 2.38 eV.", "The structure is the supercell's average, in PbSe's symmetry, and the atoms lie up to 0.38 Å from its sites. A learned potential took the relaxation's first steps, and DFT finished it."]}, "run_times": {"this_property": ["r²SCAN+rVV10 single point, 4 runs (2 atoms): from 3 s (6×6×6 k-mesh, spin-polarised) to 8 s (360 k-points) on 4 vCPUs (AMD EPYC), summing to 17 s.", "r²SCAN+rVV10 relaxation (2 atoms, 7×7×7 k-mesh, 4 steps): 10 s on 4 vCPUs (AMD EPYC 7R43).", "r²SCAN+rVV10 single point with band energies, 3 runs (2 atoms): from 3 s (7×7×7 k-mesh, bands at 73 k-points) to 5 s (45 k-points, bands at 3 k-points) on 4 vCPUs, summing to 11 s.", "r²SCAN+rVV10+SOC single point with band energies, 2 runs (2 atoms): 4 s (6×6×6 k-mesh, bands at 6 k-points) and 8 s (45 k-points, bands at 3 k-points) on 4 vCPUs (AMD EPYC).", "r²SCAN+rVV10+SOC single point with density of states (2 atoms, 13×13×13 k-mesh): 9 s on 4 vCPUs (AMD EPYC).", "The learned potential PET-MAD, first guess at the structure, which DFT may not use (2 atoms): 12 s on 4 vCPUs (AMD EPYC).", "r²SCAN+rVV10 single point, 4 runs (2 atoms): from 4 s (6×6×6 k-mesh, spin-polarised) to 9 s (360 k-points) on 4 vCPUs (Intel Xeon), summing to 27 s.", "r²SCAN+rVV10 relaxation, 3 runs (2 atoms): from 5 s (5×5×5 k-mesh, 2 steps) to 6 s (5×5×5 k-mesh, 5 steps) on 4 vCPUs (Intel Xeon), summing to 17 s.", "r²SCAN+rVV10 relaxation (90 atoms, 2×2×2 k-mesh, 9 steps): 5.6 min on 16 vCPUs (Intel Xeon).", "r²SCAN+rVV10 single point with band energies, 6 runs (2 atoms): from 4 s (6×6×6 k-mesh, bands at 18 k-points) to 6 s (45 k-points, bands at 3 k-points) on 4 vCPUs (Intel Xeon), summing to 30 s.", "r²SCAN+rVV10 single point with band energies (90 atoms, 1 k-point, bands at 4 k-points): 73 s on 16 vCPUs (Intel Xeon).", "The learned potential PET-MAD, relaxations of the shaken end members, with the choice of their supercell (90 atoms): 51 s on 4 vCPUs (AMD EPYC).", "HSE06 single point with band energies, 2 runs (2 atoms, bands at 3 k-points): 10 s (6×6×6 k-mesh) and 11 s (45 k-points) on 16 vCPUs (AMD EPYC).", "HSE06 single point with band energies, 2 runs (2 atoms, bands at 3 k-points): 3 s (6×6×6 k-mesh) and 4 s (45 k-points) on 16 vCPUs (AMD EPYC).", "icet and the learned potential PET-MAD, search for a special quasirandom structure, and its relaxation to start DFT from (90 atoms): 1.8 min on 4 vCPUs (AMD EPYC).", "r²SCAN+rVV10+SOC single point with band energies (2 atoms, 45 k-points, bands at 3 k-points): 8 s on 4 vCPUs (Intel Xeon).", "r²SCAN+rVV10+SOC single point with band energies (90 atoms, 1 k-point, bands at 1 k-point): 3.6 min on 16 vCPUs (Intel Xeon).", "HSE06 single point with unfolded bands (90 atoms, 1 k-point, bands at 1 k-point): 36 min on 32 vCPUs (Intel Xeon).", "Together these used 22 vCPU-hours.", "Of these, the runs added for a random alloy's supercell (methods run: r²SCAN+rVV10, a learned potential, HSE06, r²SCAN+rVV10+SOC) used 22 vCPU-hours.", "A calculation may also rest on runs that weren't added for it.", "Its runs, timed or not, include those on its pure end members."]}}